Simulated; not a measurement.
{"formula": "EuRh3Ge7", "space_group": "R-3c", "property": "Bader charges", "method": {"name": "r²SCAN, with Bader's analysis of the density", "program": "our DFT code", "known_error": "In our tests on over 100 crystals, our DFT code's and VASP's mean charges of an element differed by 0.01 e in the median, and by about 0.3 e at most, in perchlorates, where our DFT code's match a calculation with all the electrons."}, "notes": ["Sites are numbered by element in the order of the structure's list, and are given only where an element's atoms differ by 0.05 e or more.", "A Bader charge is not an oxidation state: in a salt it's usually smaller, and in an alloy it also counts how the atoms share the space.", "Our own script averages the atoms' charges, and gives any maximum of the density on a bond between two like atoms of a non-metal or metalloid to those atoms.", "Electrons between the atoms, as in an electride, count as an atom's unless the density has a maximum there.", "The remaining notes are on the crystal's structure and ground state.", "r²SCAN puts Eu's filled 4f levels too high, which narrows the gap of a compound of divalent Eu or closes it, and its volume can be 5% too small. It also binds trivalent Eu too weakly, by about 0.6 eV for each Eu atom beyond its usual error, in our test against measurement.", "r²SCAN can choose the wrong magnetic order in a metal."], "values": {"mean_charges_e": {"Eu": 1.41, "Rh": -0.68, "Ge": 0.09}, "charges_of_unlike_sites_e": {"Ge1": 0.24, "Ge2": 0.06}, "mean_basin_volumes_Å3": {"Eu": 17.5, "Rh": 18.3, "Ge": 16.4}}, "structure": {"cell": {"a": 7.918, "c": 20.688}, "sites": [["Eu", "6b", 0, 0, 0], ["Rh", "18e", 0.3161, 0, 0.25], ["Ge", "6a", 0, 0, 0.25], ["Ge", "36f", 0.0134, 0.2084, 0.1359]], "relaxed_in": "r²SCAN", "starting_structure": "a calculated one from the Materials Project"}, "ground_state": {"method": "r²SCAN", "program": "our DFT code", "energy_above_hull_meV_per_atom": 25, "magnetic_order": "antiferromagnetic"}, "run_times": {"this_property": ["Our DFT code, r²SCAN single point with Bader charges (22 atoms, 320 k-points, spin-polarised): 2.6 min on 16 vCPUs (AMD EPYC)."]}}